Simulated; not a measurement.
{"material": "amorphous Si₅₁Al₄₉ oxynitride with 34% N", "family": "silicate, aluminate and oxynitride glasses", "design": {"Al": 49, "Mg": 0, "Sr": 0, "La": 0, "Y": 0, "Sc": 0, "Ta": 0, "Ti": 0, "nitrogen": 34}, "nominal_atomic_percent": {"Si": 20.4, "Al": 19.6, "O": 39.6, "N": 20.4}, "method": "A learned potential (a NEP fitted to r²SCAN) cooled 16 melts of about 400 atoms from 3812 K at 7 K/ps in LAMMPS. Anions were kept from pairing in the melts, and any percentage of N in the name is of the anions. The densities and neighbours are the potential's, at 300 K, over the 16 that stayed amorphous. The mean coordination counts the anions around a cation, which lie within 2.4 Å of Al and 2.1 Å of Si, or 0.1 Å more for nitrogen. The neighbours are counted in the same way. The rest are means over small cells, which the potential quenched faster. r²SCAN in the DFT code relaxed the atoms without spin, in a cell whose volume the potential had set, and HSE06 was run on the result. A gap lies between a cell's highest filled and lowest empty levels at Γ, so tail and defect states count. The formation energy is from the elements' crystals and O₂ and N₂ molecules, with no correction. The quench is many orders of magnitude faster than any real melt's, and the glass has no hydrogen or pores, so a deposited film may be denser or lighter. This composition may crystallise, unmix or lose nitrogen when it is really melted.", "check_against_measurements": {"summary": "This method's density was compared with 56 measurements on bulk silicate, aluminate and oxynitride glasses, of which 23 were new after the potential's last refit. It was 4% low on average and 11% low at worst, in the only glass with Ta, and a change between two glasses was off by 3.7% (root mean square). Only one glass had Ti, and every one with nitrogen also had Mg, Sr, Sc, Y or La. The number density is the same quantity over the known mean mass, so it has the same errors. No deposited film was compared, and nor was any gap, formation energy or coordination number.", "properties": {"density": {"bar": "met", "least_change_taken_as_resolved": "8%"}, "number density": {"bar": "met", "least_change_taken_as_resolved": "8%"}}}, "density_g_per_cm3": {"mean": 2.799, "standard_error": 0.008}, "atoms_per_nm3": {"mean": 83.412, "standard_error": 0.224}, "mean_coordination": {"mean": 4.144, "standard_error": 0.006}, "formation_energy_ev_per_atom": {"mean": -2.297, "standard_error": 0.012}, "r2scan_gap_ev": {"mean": 3.607, "standard_error": 0.114}, "hse06_gap_ev": {"mean": 4.536, "standard_error": 0.115}, "each_glass_density_g_per_cm3": [2.778, 2.834, 2.799, 2.822, 2.797, 2.773, 2.804, 2.813, 2.789, 2.825, 2.756, 2.808, 2.729, 2.842, 2.833, 2.788], "neighbours": {"Al": {"O": {"number": 2.906, "distance_angstrom": 1.833}, "N": {"number": 1.381, "distance_angstrom": 1.904}}, "Si": {"O": {"number": 2.109, "distance_angstrom": 1.654}, "N": {"number": 1.897, "distance_angstrom": 1.729}}}, "small_cells": {"asked": 6, "relaxed": 6, "with_hse06": 6, "whose_relaxation_ended_early": 0, "with_crystalline_order": 0}, "run_times": ["a learned potential's quench at 7 K/ps in LAMMPS, 4 melts to a run, 4 runs (400 atoms): 4,564 to 4,688 s each on 4 vCPUs (AMD EPYC).", "a learned potential's quench of 6 small cells in LAMMPS (80 atoms): 306 s on 4 vCPUs (AMD EPYC).", "r²SCAN relaxation, 6 runs (80 atoms): 15 to 77 s each on 16 vCPUs (AMD EPYC, Intel Xeon).", "r²SCAN single point, 6 runs (80 atoms): 5 to 12 s each on 16 vCPUs (AMD EPYC, Intel Xeon).", "HSE06 single point, 6 runs (80 atoms): 11 to 23 s each on 16 vCPUs (AMD EPYC, Intel Xeon)."]}